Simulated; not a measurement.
{"formula": "AgSeS2O8", "space_group": "C2/m", "property": "lattice thermal conductivity", "of": {"temperature_K": 300}, "method": {"name": "harmonic phonons by finite displacements in r²SCAN+rVV10", "program": "Our DFT code for the forces and phonopy 4.13 for the interpolation, with our own scripts for the force constants and sums", "known_error": "In our tests of r²SCAN, 11 of 136 crystals with a measured structure had an imaginary mode, and in 7 crystals whose lowest mode was at 20i to 73i cm⁻¹, VASP's lay within 9 cm⁻¹ of it."}, "notes": ["Its magnetic state has less symmetry than its space group, as has any distortion that comes with it, which can split modes, and where it makes two kinds of one named point, the softer is listed.", "Wavevectors q are in the reciprocal axes of the conventional cell.", "The remaining notes are on the crystal's structure and ground state.", "Where the moments lie on non-metals, the gap in r²SCAN+rVV10 can be far narrower than a hybrid functional's.", "r²SCAN+rVV10 can choose the wrong magnetic order, or give one to a crystal that really has none."], "caution": "Some of these results are doubtful; see the notes after them.", "structure": {"cell": {"a": 8.766, "b": 5.104, "c": 7.324, "beta": 100.25}, "sites": [["Ag", "2a", 0, 0, 0], ["Se", "2c", 0, 0, 0.5], ["S", "4i", 0.3748, 0, 0.263], ["O", "4i", 0.2907, 0, 0.0751], ["O", "4i", 0.2886, 0, 0.4125], ["O", "8j", 0.0148, 0.2608, 0.7162]], "relaxed_in": "r²SCAN+rVV10", "starting_structure": "a calculated one from the Alexandria database"}, "values": {"conductivity_W_per_m_K": null}, "ground_state": {"method": "r²SCAN+rVV10", "program": "our DFT code", "energy_above_hull_meV_per_atom": 111, "magnetic_order": "antiferromagnetic"}, "notes_on_the_results": {"notes": ["No conductivity was calculated, since the Boltzmann equation needs every phonon to be real.", "There are imaginary modes at 8 of the 8 wavevectors that were calculated. The lowest calculated mode is 185i cm⁻¹ at q = (1, 0, 1/2). It has 73% of its kinetic energy on O and 27% on Se. O moves furthest. So the crystal would distort at 0 K, unless zero-point motion prevents it. Heat can make such a structure stable, which harmonic phonons can't show.", "The remaining notes are on the crystal's structure and ground state.", "The crystal's relaxation moved far from the starting structure.", "The crystal's strongest bonds, judged by their lengths, formed layers before its relaxation, and now form a three-dimensional network."]}, "run_times": {"this_property": ["Our DFT code, r²SCAN+rVV10 single point, 178 runs (spin-polarised): from 17 s (24 atoms, 192 k-points) to 3.9 min (48 atoms, 96 k-points) on 16 vCPUs, summing to 5.2 h.", "Our DFT code, PBEsol single point, 2 runs (24 atoms, spin-polarised): 14 s (36 k-points) and 34 s (128 k-points) on 16 vCPUs (Intel Xeon).", "Our DFT code, PBEsol relaxation, 3 runs (24 atoms, spin-polarised): from 16 s (64 k-points, 5 steps) to 63 s (64 k-points, 13 steps) on 16 vCPUs (Intel Xeon), summing to 98 s.", "Our DFT code, PBEsol single point with band energies, 2 runs (24 atoms, 112 k-points, spin-polarised): 42 s (bands at 30 k-points) and 76 s (bands at 225 k-points) on 16 vCPUs (Intel Xeon).", "Our DFT code, PBEsol DFPT permittivity and Born charges with their ground state (24 atoms, 112 k-points, further k-points of its own for the field's response, spin-polarised): 2.6 min on 16 vCPUs (Intel Xeon).", "phonopy, phonon spectrum and thermal properties from given force constants (12 atoms): 5 s on 4 vCPUs (AMD EPYC).", "phonopy, phonon density of states from given force constants (12 atoms): 2 s on 4 vCPUs (AMD EPYC).", "Together these used 85 vCPU-hours."]}}